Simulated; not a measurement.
{"formula": "Co5Pt", "space_group": "P4/mmm", "property": "electric field gradients and quadrupole couplings", "method": {"name": "r²SCAN", "program": "dft", "known_error": "These runs use the DFT code's usual PAW data, as the ground state did."}, "notes": ["The gradients are for atoms at rest. Vzz is the tensor's principal value of largest size. A coupling is the size of eQVzz/h, for the isotope's tabulated quadrupole moment Q (Stone, IAEA, INDC(NDS)-0833, 2021). A site's number counts its element's sites in the structure's order.", "Spin–orbit coupling is left out, which can move the gradients at and beside Pt. In our tests it moved some heavy elements' by next to nothing, and Bi's in Bi₂Se₃ by over half.", "We haven't compared a gradient at Pt with measurement, so the known error doesn't cover it.", "The gradients are those of the magnetic state, whose order, uneven filling of the orbitals or slight distortion can give a site a gradient or an asymmetry that the structure's symmetry forbids. Where it makes a site's atoms differ, the largest is given. An NQR line leaves out the hyperfine field of that order, which would split it.", "The remaining notes are on the crystal's structure and ground state.", "r²SCAN puts the magnetic metals Cr, Fe and Co too low in energy beside many of their compounds, so one that has been made can seem unstable, most of all where that element is among its competing phases.", "r²SCAN can give a metal moments that are too large, or that the real one lacks, and can choose the wrong order."], "caution": "Some of these results are doubtful; see the notes after them.", "structure": {"cell": {"a": 2.612, "c": 10.304}, "sites": [["Co", "1a", 0, 0, 0], ["Co", "2g", 0, 0, 0.3145], ["Co", "2h", 0.5, 0.5, 0.1579], ["Pt", "1d", 0.5, 0.5, 0.5]], "relaxed_in": "r²SCAN", "starting_structure": "a calculated one from the Alexandria database"}, "values": {"sites": {"Co1": {"Vzz_1e21_V_per_m2": 0.37, "asymmetry": 0.0, "isotope": "59Co", "quadrupole_coupling_size_MHz": 3.8, "highest_NQR_line_MHz": 0.815}, "Co2": {"Vzz_1e21_V_per_m2": 2.17, "asymmetry": 0.0, "isotope": "59Co", "quadrupole_coupling_size_MHz": 22.0, "highest_NQR_line_MHz": 4.72}, "Co3": {"Vzz_1e21_V_per_m2": 0.38, "asymmetry": 0.0, "isotope": "59Co", "quadrupole_coupling_size_MHz": 3.84, "highest_NQR_line_MHz": 0.823}, "Pt": {"Vzz_1e21_V_per_m2": 12.1, "asymmetry": 0.0, "Vzz_axis": "along c"}}}, "ground_state": {"method": "r²SCAN", "program": "dft", "energy_above_hull_meV_per_atom": 73, "magnetic_order": "ferromagnetic"}, "notes_on_the_results": {"notes": ["By Löwdin's projections in the DFT code, Pt's d orbitals hold 9.03 electrons, and dxy + dx²−y² − (dxz + dyz)/2 − dz² is −0.06, with z along the axis of Vzz. These counts move charge from anions to cations, so they compare only between sites with like neighbours, and to about 0.03 electron. A positive imbalance makes Vzz more positive, but uneven p orbitals, which aren't counted, often outweigh it.", "The gradient at Pt is what is left of large parts that cancel.", "At Co1, Co2 and Co3, a coarser mesh of k-points may change the gradient by up to a quarter, or by 0.04 × 10²¹ V/m² where it is small.", "The remaining notes are on the crystal's structure and ground state.", "Another structure of this formula, one from Alexandria in space group P-62m, lies 26 meV per atom below the crystal."]}, "run_times": {"this_property": ["r²SCAN single point with electric field gradients (6 atoms, 5,760 k-points, spin-polarised): 95 s on 16 vCPUs (Intel Xeon).", "r²SCAN single point with electric field gradients on a coarser k-mesh as a check (6 atoms, 2,592 k-points, spin-polarised): 2.6 min on 4 vCPUs (Intel Xeon).", "r²SCAN single point (6 atoms, 1,568 k-points, spin-polarised): 96 s on 4 vCPUs (AMD EPYC).", "Together these used 42 vCPU-minutes."]}}